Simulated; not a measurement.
{"formula": "Ag2I2Cl5", "space_group": "C2/m", "property": "relaxed structure and formation energy", "method": {"name": "r²SCAN+rVV10", "program": "dft", "known_error": "On compounds with a large volume per atom in our tests, it missed measured formation enthalpies by 0.06 eV per atom and volumes by 1.7% on average. Its competing phases and elements may have used any of our builds. Put on one zero, their energies agreed within 0.13 meV per atom in nine of ten, but about one magnetic run in fifty ended in another state."}, "notes": ["The values with spin–orbit coupling rest on a further run, with no atom moved. All the others leave it out.", "The hull is built from a list of measured and predicted phases of these elements, in the same method. Most of those were relaxed by a learned potential and then loosely by DFT, which in a few left the potential's cell as it was.", "In our tests the cohesive energies of 22 transition metals missed by 0.4 eV per atom on average, and a compound carries its elements' errors in proportion.", "The states at the Fermi level are averaged over about 0.1 eV.", "A label such as Cl1 counts that element's sites, in the structure's order.", "The formation energy is relative to fcc Ag, solid I₂ and Cl₂ molecules.", "Our list of phases has no other structure of this formula, so none was compared."], "caution": "Some of these results are doubtful; see the notes after them.", "values": {"formation_energy_eV_per_atom": -0.379, "energy_above_hull_meV_per_atom": 92, "cohesive_energy_eV_per_atom": 2.14, "band_gap_eV": 0.0, "states_at_fermi_level_per_eV_per_atom": 0.39, "unenhanced_sommerfeld_coefficient_mJ_per_K2_per_mol_of_atoms": 0.92, "density_g_per_cm3": 3.75, "volume_Å3_per_atom": 31.81, "magnetic_order": "none", "list_of_orders": [{"order": "parallel spins", "energy_meV_per_magnetic_atom": -2.0}, {"order": "no moments", "energy_meV_per_magnetic_atom": 0}], "formation_energy_with_spin_orbit_eV_per_atom": -0.382, "band_gap_with_spin_orbit_eV": 0.0, "states_at_fermi_level_with_spin_orbit_per_eV_per_atom": 0.4, "dimensions_of_bonding": 3, "is_polar": false, "nearest_neighbours_Å": {"I–Cl": 2.42, "Ag–Cl": 2.53}, "neighbours": {"Ag": "5 Cl (3 at 2.53 to 2.54 and 2 at 2.85 to 3.03 Å) and 1 I at 2.78 Å", "I": "2 Cl at 2.42 and 2.76 Å and 1 Ag at 2.78 Å", "Cl1": "2 I at 2.76 Å and 2 Ag at 3.03 Å", "Cl2": "1 I at 2.42 Å and 1 Ag at 2.85 Å (I–Cl–Ag 142°)", "Cl3": "3 Ag (1 at 2.53 and 2 at 2.54 Å)"}, "shortest_distances_of_other_pairs_Å": {"Ag–Ag": 3.65}, "lowest_mixture_of_other_formulas": [{"formula": "Ag3Cl4", "space_group": "P-1", "share_of_atoms": 0.518, "formation_energy_eV_per_atom": -0.66, "structure_is_by_analogy": true}, {"formula": "ICl", "space_group": "P2_1/c", "share_of_atoms": 0.407, "formation_energy_eV_per_atom": -0.251, "structure_is_from": "the Materials Project"}, {"formula": "ICl3", "space_group": "P-1", "share_of_atoms": 0.074, "formation_energy_eV_per_atom": -0.355, "structure_is_from": "the Materials Project"}], "energy_above_that_mixture_meV_per_atom": 92}, "structure": {"cell": {"a": 14.93, "b": 5.074, "c": 10.058, "beta": 131.28}, "sites": [["Ag", "4i", 0.1331, 0, 0.3925], ["I", "4i", 0.1145, 0, 0.8698], ["Cl", "2a", 0, 0, 0], ["Cl", "4i", 0.1989, 0, 0.7311], ["Cl", "4i", 0.3576, 0, 0.5935]], "relaxed_in": "r²SCAN+rVV10", "before_relaxation": {"source": "a calculated one from the Alexandria database", "space_group": "C2/m", "cell": {"a": 15.391, "b": 5.181, "c": 10.589, "beta": 129.13}, "sites": [["Ag", "4i", 0.1357, 0, 0.4064], ["I", "4i", 0.0941, 0, 0.8533], ["Cl", "2a", 0, 0, 0], ["Cl", "4i", 0.1778, 0, 0.72], ["Cl", "4i", 0.3476, 0, 0.5843]]}}, "notes_on_the_results": {"notes": ["DFT reaches this structure both by itself and after a learned potential has taken the relaxation's first steps. No distortion of lower symmetry was looked for, except any that an order of spins or orbitals brings, so the crystal may be unstable against one.", "Through its 5 Cl, Ag shares edges with 2 Ag, and corners with 3 Ag (Ag–Cl–Ag 175 to 180°). That count leaves out I.", "This is the lowest state found from seven collinear starts. The list's distances and energies, per Ag, are from rougher runs with fewer k-points, on the structure relaxed from parallel spins. With the two compared states relaxed and with the full k-points, the lowest of them loses its moments.", "By the formula's charges, there are holes on its Ag or its anions, which r²SCAN+rVV10 may spread too far. So the real crystal may have moments or a gap, as most other salts with such holes do in our calculations."]}, "run_times": {"relaxation_and_ground_state": ["The learned potential PET-MAD, first guess at the structure, which DFT may not use (9 atoms): 16 s on 4 vCPUs (AMD EPYC).", "r²SCAN+rVV10 single point, 5 runs (9 atoms): from 11 s (72 k-points, light settings) to 32 s (45 k-points, spin-polarised) on 4 vCPUs (Intel Xeon), summing to 93 s.", "r²SCAN+rVV10 single point, 16 runs: from 6 s (9 atoms, 72 k-points, spin-polarised, light settings) to 41 s (9 atoms, 375 k-points, spin-polarised) on 16 vCPUs, summing to 4.3 min.", "r²SCAN+rVV10 relaxation, 4 runs (9 atoms): from 11 s (72 k-points, spin-polarised, 2 steps) to 55 s (144 k-points, spin-polarised, 7 steps) on 16 vCPUs (Intel Xeon), summing to 1.8 min.", "r²SCAN+rVV10 single point with band energies (9 atoms, 160 k-points, bands at 225 k-points): 24 s on 16 vCPUs (Intel Xeon).", "r²SCAN+rVV10 single point with density of states (9 atoms, 81 k-points, 648-point k-mesh for the density of states): 20 s on 16 vCPUs (Intel Xeon).", "r²SCAN+rVV10+SOC single point with density of states (9 atoms, 81 k-points, 648-point k-mesh for the density of states): 54 s on 16 vCPUs (Intel Xeon).", "Together these used 2.2 vCPU-hours."]}}